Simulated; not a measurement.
{"formula": "Ta2V3Mo", "space_group": "R-3m", "property": "orbital make-up of the electronic states", "method": {"name": "r²SCAN, with Löwdin's projections of the states", "program": "our DFT code", "known_error": "In our tests on 61 crystals, our DFT code and VASP agreed within 0.05 eV on a centre and 1 point on a share nine times in ten, but another choice of orbitals often changes a share by 10 to 60% of itself, and typically moves a centre by 0.1 eV, or by 0.3 for an early metal's d and 0.7 for a metal's p."}, "notes": ["Our DFT code projects the states on free atoms' orbitals, made orthogonal by Löwdin's method, and our own script averages over energy, so counts and shares are approximate.", "A shell's centre is the mean energy of the middle 80% of its filled states, over all its element's atoms, and its marks are the means around their 10% and 90% points. Its count includes its share of the bonds, so a formally empty shell has one too.", "Energies are from the Fermi level, and states are counted down to −17 eV. A shell may have gaps between its marks, so its centre is a mean and needn't be a level. Weight in a distant band can pull a mark far out, and the centre too.", "Densities of states are of both spins, and are converged to about 5%, except beside narrow peaks and in dips. Those at the Fermi level are averaged over about 0.1 eV, so beside a steep edge they take in its tail.", "The rest of the states lies in shells that aren't named, such as most elements' outer s, or in no orbital, as between the atoms. Most metals' empty p shells aren't projected on, so their neighbours' counts and shares take in part of that weight.", "These states are calculated without spin–orbit coupling, which would split Ta 5d."], "structure": {"cell": {"a": 5.098, "c": 12.331}, "sites": [["Ta", "6c", 0, 0, 0.3756], ["V", "9d", 0.5, 0, 0.5], ["Mo", "3a", 0, 0, 0]], "relaxed_in": "r²SCAN", "starting_structure": "a calculated one from the Alexandria database"}, "values": {"filled_shells": {"Ta 5d": {"electrons_per_atom": 3.9, "centre_eV": -1.64, "lower_mark_eV": -3.6, "upper_mark_eV": -0.5}, "V 3d": {"electrons_per_atom": 3.9, "centre_eV": -1.43, "lower_mark_eV": -3.4, "upper_mark_eV": -0.4}, "Mo 4d": {"electrons_per_atom": 5.4, "centre_eV": -2.25, "lower_mark_eV": -3.9, "upper_mark_eV": -0.9}}, "states_at_the_fermi_level_per_eV_per_atom": 0.33, "mean_states_per_eV_per_atom_in_ranges_from_the_fermi_level": {"−1.5 to 0 eV": 1.67, "−0.3 to 0 eV": 0.87, "0 to 0.3 eV": 0.33, "0 to 1.5 eV": 0.8}, "shares_at_the_fermi_level_percent": {"V 3d": 60, "Ta 5d": 16, "Mo 4d": 7, "the rest": 16}, "states_at_the_fermi_level_per_eV_per_atom_of_its_element": {"Ta 5d": 0.16, "V 3d": 0.4, "Mo 4d": 0.14}}, "ground_state": {"method": "r²SCAN", "program": "our DFT code", "energy_above_hull_meV_per_atom": 0, "magnetic_order": "none"}, "notes_on_the_results": {"notes": ["Within 1.5 eV of the Fermi level the density of states, per eV and atom and averaged over about 0.1 eV, is highest (2.73) at −1.20 eV. It stays above half of that from −1.48 to −0.53 eV. Within 1.5 eV of the Fermi level it is lowest (0.30) at +0.05 eV."]}, "run_times": {"this_property": ["Our DFT code, r²SCAN single point with density of states (6 atoms, 9×9×9 k-mesh, 16×16×16 k-mesh for the density of states): 12 s on 16 vCPUs (AMD EPYC)."]}}